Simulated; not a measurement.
{"formula": "BiMn7O12", "space_group": "C2/m", "property": "Bader charges", "method": {"name": "r²SCAN+U (U = 1.7 eV on Mn), with Bader's analysis of the density", "program": "our DFT code", "known_error": "In our tests on over 100 crystals, our DFT code's and VASP's mean charges of an element differed by 0.01 e in the median, and by about 0.3 e at most, in perchlorates, where our DFT code's match a calculation with all the electrons."}, "notes": ["Sites are numbered by element in the order of the structure's list, and are given only where an element's atoms differ by 0.05 e or more.", "A Bader charge is not an oxidation state: in a salt it's usually smaller, and in an alloy it also counts how the atoms share the space.", "Our own script averages the atoms' charges, and gives any maximum of the density on a bond between two like atoms of a non-metal or metalloid to those atoms.", "Electrons between the atoms, as in an electride, count as an atom's unless the density has a maximum there.", "The values leave out spin–orbit coupling.", "The remaining notes are on the crystal's structure and ground state.", "r²SCAN+U can choose the wrong magnetic order, or give one to a crystal that really has none."], "caution": "The crystal's structure or ground state is in some doubt; see the notes after the results.", "values": {"mean_charges_e": {"Bi": 1.98, "Mn": 1.81, "O": -1.22}, "charges_of_unlike_sites_e": {"Mn1": 1.79, "Mn2": 1.79, "Mn3": 1.79, "Mn4": 1.85, "Mn5": 1.81}, "mean_basin_volumes_Å3": {"Bi": 15.7, "Mn": 8.2, "O": 11.3}}, "structure": {"cell": {"a": 10.543, "b": 7.459, "c": 7.512, "beta": 134.97}, "sites": [["Bi", "2a", 0, 0, 0], ["Mn", "2b", 0, 0.5, 0], ["Mn", "2c", 0, 0, 0.5], ["Mn", "2d", 0, 0.5, 0.5], ["Mn", "4e", 0.25, 0.25, 0], ["Mn", "4f", 0.25, 0.25, 0.5], ["O", "4i", 0.306, 0, 0.135], ["O", "4i", 0.3114, 0, 0.49], ["O", "8j", 0.0035, 0.1755, 0.313], ["O", "8j", 0.1751, 0.3095, 0.1664]], "relaxed_in": "r²SCAN+U (U = 1.7 eV on Mn)", "starting_structure": "a calculated one from the Materials Project"}, "ground_state": {"method": "r²SCAN+U", "program": "our DFT code", "energy_above_hull_meV_per_atom": 34, "magnetic_order": "ferromagnetic", "kind_of_order_is_decided_in_this_method": false}, "notes_on_the_results": {"notes": ["The remaining notes are on the crystal's structure and ground state.", "The crystal comes out as a metal with its U, which suits insulators: a U favours moments, and an order of charges or orbitals that would open a gap can be missed."]}, "run_times": {"this_property": ["Our DFT code, r²SCAN+U single point with Bader charges (20 atoms, 448 k-points, spin-polarised): 82 s on 16 vCPUs (AMD EPYC)."]}}